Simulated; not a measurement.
{"series": "Wet etching of GeH₂(OH)–SiH₃, with 3 further water molecules", "what_changes": "the etchant", "about": "These values are gathered from the members' own records, and the series may have further members that aren't given here. A pair of members is compared in the methods that have both. The methods disagree on it if two put it in opposite orders, each by more than any stated margin, and it's otherwise too close to tell if one is within that margin. Signs are counted likewise. A percentage is null where the mean size is within the margin. Agreement between methods doesn't show that they're right.", "quantities": [{"quantity": "the free-energy barrier at 25 °C, in kJ/mol, as the largest rise from the separate reactants, their complex or an intermediate", "methods_and_checks": ["Each cluster is a free molecule, whose name gives the bond that breaks after a dash, or as atoms 1 and 2 of its SMILES, and one step's rate isn't a film's etch rate. The functionals' values are def2-TZVPD single points by PySCF 2.15.1, in SMD water unless another continuum is named, on B3LYP-D4's structures, which a learned potential proposed, and with B3LYP-D4's vibrations. Any CCSD(T) is Psi4 1.11's DLPNO, with MP2's correction to the basis limit and ωB97M-V's solvation. The separate reactants are the cluster alone, and the etchant with its waters, each at 1 mol/L but for water, which is pure. Every method's barrier is along the path whose top is the lowest found by ωB97M-V, though it may start from a minimum beside that path, and every method's highest free energy is on that same path, which needn't be the lowest by the other methods. These calculations missed their check against measurements. ωB97M-V's barriers are 13 kJ/mol (17%) off on average for molecules in water, and order 49 of 53 clearly different pairs rightly, but its differences are about as far off as the measured ones are large. Against films' etch rates it's 27 kJ/mol (30%) off for Si, Ge and their compounds, and 44 (54%) too low for metals' oxides. It orders only 24 of 35 clear pairs of films rightly, and wrongly makes nitride faster than silica in dilute HF, and Ge slower than Si in H₂O₂.", {"for": ["OH⁻", "H₃O⁺ (hydrolysis)", "water, helped by H₃PO₄", "water, helped by NH₃", "OH⁻ with N(CH₃)₄⁺"], "about": "Water's own path also runs in such a bath, so a barrier above water's doesn't mean that this etchant slows the step."}, {"for": ["H₃O⁺ (hydrolysis)"], "about": "H₃O⁺ has to stay beside the bond, and one of its own few waters attacks, so its barrier is probably higher than in a bath. "}, {"for": ["HF with H₃O⁺", "F⁻ with NH₄⁺", "HF₂⁻ with NH₄⁺", "OH⁻ with N(CH₃)₄⁺", "H₂O₂ with HF, as an oxidant", "H₂O₂ with F⁻, as an oxidant", "H₂O₂ with NH₃, as an oxidant", "H₂O₂ with HCl, as an oxidant", "peracetic acid with HF, as an oxidant", "H₂SO₅, as an oxidant"], "about": "The etchant's parts start together, and the cost of bringing them together from a dilute bath is left out."}, {"for": ["H₂O₂, as an oxidant", "HO₂⁻, as an oxidant", "peracetic acid, as an oxidant", "H₂O₂ with HF, as an oxidant", "H₂O₂ with F⁻, as an oxidant", "H₂O₂ with NH₃, as an oxidant", "H₂O₂ with HCl, as an oxidant", "peracetic acid with HF, as an oxidant", "H₂SO₅, as an oxidant"], "about": "In our oxidations by peroxides, ωB97M-V is on average 14 kJ/mol (about 12% of the barrier) above CCSD(T) at 100 highest saddles whose O–O is over 1.7 Å, by up to 49, but on average level with it at 292 shorter ones. So a barrier with a long O–O is probably too high, and its choice between two mechanisms with unlike O–O lengths is unreliable."}, {"for": ["H₂O₂, as an oxidant", "HO₂⁻, as an oxidant", "peracetic acid, as an oxidant", "H₂O₂ with HF, as an oxidant", "H₂O₂ with F⁻, as an oxidant", "H₂O₂ with NH₃, as an oxidant", "H₂O₂ with HCl, as an oxidant", "peracetic acid with HF, as an oxidant", "H₂SO₅, as an oxidant", "ClO⁻, as an oxidant"], "about": "The products' complex is the lowest oxidised form that was found, which may lie further steps beyond the last saddle."}, {"for": ["ClO⁻, as an oxidant"], "about": "The search sought only the transfer of the oxidant's O, and not of its Cl, which may be much faster."}], "members": [{"member": "water", "note": "Direct.", "ωB97M-V": 168.4, "PBE0-D3(BJ)": 162.2, "r²SCAN-D4": 160.2, "LC-ωPBE-D3(BJ)": 179.2, "CCSD(T)": 182.3, "ωB97M-V in C-PCM": 177.4}, {"member": "OH⁻", "note": "Associative.", "ωB97M-V": 87.6, "PBE0-D3(BJ)": 90.6, "r²SCAN-D4": 90.8, "LC-ωPBE-D3(BJ)": 105.4, "CCSD(T)": 96.3, "ωB97M-V in C-PCM": 79.7}, {"member": "H₃O⁺ (hydrolysis)", "note": "Direct.", "ωB97M-V": 200.6, "PBE0-D3(BJ)": 191.3, "r²SCAN-D4": 181.0, "LC-ωPBE-D3(BJ)": 209.5, "CCSD(T)": 216.5, "ωB97M-V in C-PCM": 213.0}, {"member": "HF", "note": "Direct.", "ωB97M-V": 150.3, "PBE0-D3(BJ)": 146.4, "r²SCAN-D4": 141.4, "LC-ωPBE-D3(BJ)": 158.4, "CCSD(T)": 168.3, "ωB97M-V in C-PCM": 159.6}, {"member": "F⁻", "note": "Associative.", "ωB97M-V": 136.4, "PBE0-D3(BJ)": 136.5, "r²SCAN-D4": 133.5, "LC-ωPBE-D3(BJ)": 155.1, "CCSD(T)": 157.5, "ωB97M-V in C-PCM": 126.5}, {"member": "HF₂⁻", "note": "Direct.", "ωB97M-V": 154.6, "PBE0-D3(BJ)": 149.6, "r²SCAN-D4": 144.4, "LC-ωPBE-D3(BJ)": 170.9, "CCSD(T)": 172.7, "ωB97M-V in C-PCM": 148.8}, {"member": "HF with H₃O⁺", "note": "Direct. Its zero leaves out the coming together of HF and H₃O⁺ from a dilute bath, whose free energy is +21 kJ/mol by ωB97M-V at 1 mol/L, from three waters round each.", "ωB97M-V": 170.1, "PBE0-D3(BJ)": 165.8, "r²SCAN-D4": 159.8, "LC-ωPBE-D3(BJ)": 181.1}, {"member": "F⁻ with NH₄⁺", "note": "Associative. Its zero leaves out the coming together of F⁻ and NH₄⁺ from a dilute bath, whose free energy is −6 kJ/mol by ωB97M-V at 1 mol/L, from three waters round each.", "ωB97M-V": 146.9, "PBE0-D3(BJ)": 144.4, "r²SCAN-D4": 146.6, "LC-ωPBE-D3(BJ)": 165.6, "ωB97M-V in C-PCM": 141.9}, {"member": "HF₂⁻ with NH₄⁺", "note": "Direct. Its zero leaves out the coming together of HF₂⁻ and NH₄⁺ from a dilute bath, whose free energy is +11 kJ/mol by ωB97M-V at 1 mol/L, from three waters round each.", "ωB97M-V": 150.4, "PBE0-D3(BJ)": 147.6, "r²SCAN-D4": 142.8, "LC-ωPBE-D3(BJ)": 162.8, "ωB97M-V in C-PCM": 153.3}, {"member": "water, helped by H₃PO₄", "note": "Direct.", "ωB97M-V": 171.8, "PBE0-D3(BJ)": 161.9, "r²SCAN-D4": 160.0, "LC-ωPBE-D3(BJ)": 178.6, "ωB97M-V in C-PCM": 188.3}, {"member": "water, helped by NH₃", "note": "Direct.", "ωB97M-V": 125.4, "PBE0-D3(BJ)": 122.4, "r²SCAN-D4": 123.0, "LC-ωPBE-D3(BJ)": 137.3, "ωB97M-V in C-PCM": 127.2}, {"member": "OH⁻ with N(CH₃)₄⁺", "note": "Associative. Its zero leaves out the coming together of C₄H₁₂N⁺ and OH⁻ from a dilute bath, whose free energy is +6 kJ/mol by ωB97M-V at 1 mol/L, from three waters round each.", "ωB97M-V": 82.8, "PBE0-D3(BJ)": 85.8, "r²SCAN-D4": 91.2, "LC-ωPBE-D3(BJ)": 98.7, "ωB97M-V in C-PCM": 75.4}, {"member": "NH₂O⁻", "note": "Associative.", "ωB97M-V": 89.2, "PBE0-D3(BJ)": 91.8, "r²SCAN-D4": 91.8, "LC-ωPBE-D3(BJ)": 105.5, "ωB97M-V in C-PCM": 82.5}, {"member": "H₂O₂, as an oxidant", "note": "Oxidation in several steps.", "ωB97M-V": 95.7, "PBE0-D3(BJ)": 88.1, "r²SCAN-D4": 64.9, "LC-ωPBE-D3(BJ)": 125.0, "ωB97M-V in C-PCM": 89.0}, {"member": "HO₂⁻, as an oxidant", "note": "Oxidation in several steps.", "ωB97M-V": 47.0, "PBE0-D3(BJ)": 41.6, "r²SCAN-D4": 32.2, "LC-ωPBE-D3(BJ)": 74.4, "CCSD(T)": 50.6, "ωB97M-V in C-PCM": 35.3}, {"member": "peracetic acid, as an oxidant", "note": "Oxidation in several steps.", "ωB97M-V": 79.5, "PBE0-D3(BJ)": 73.5, "r²SCAN-D4": 66.9, "LC-ωPBE-D3(BJ)": 101.7, "ωB97M-V in C-PCM": 81.4}, {"member": "H₂O₂ with HF, as an oxidant", "note": "Oxidation in several steps. Its zero leaves out the coming together of HF and H₂O₂ from a dilute bath, whose free energy is +10 kJ/mol by ωB97M-V at 1 mol/L, from three waters round each.", "ωB97M-V": 78.7, "PBE0-D3(BJ)": 79.7, "r²SCAN-D4": 71.4, "LC-ωPBE-D3(BJ)": 119.1, "ωB97M-V in C-PCM": 85.8}, {"member": "H₂O₂ with F⁻, as an oxidant", "note": "Oxidation in several steps. Its zero leaves out the coming together of F⁻ and H₂O₂ from a dilute bath, whose free energy is −6 kJ/mol by ωB97M-V at 1 mol/L, from three waters round each.", "ωB97M-V": 98.6, "PBE0-D3(BJ)": 85.4, "r²SCAN-D4": 69.9, "LC-ωPBE-D3(BJ)": 124.1, "ωB97M-V in C-PCM": 78.2}, {"member": "H₂O₂ with NH₃, as an oxidant", "note": "Oxidation in several steps. Its zero leaves out the coming together of NH₃ and H₂O₂ from a dilute bath, whose free energy is +3 kJ/mol by ωB97M-V at 1 mol/L, from three waters round each.", "ωB97M-V": 70.2, "PBE0-D3(BJ)": 62.5, "r²SCAN-D4": 44.7, "LC-ωPBE-D3(BJ)": 100.9, "ωB97M-V in C-PCM": 64.5}, {"member": "H₂O₂ with HCl, as an oxidant", "note": "Oxidation in several steps. Its zero leaves out the coming together of Cl⁻, H₃O⁺ and H₂O₂ from a dilute bath, whose free energy is +42 kJ/mol by ωB97M-V at 1 mol/L, from three waters round each.", "ωB97M-V": 87.2, "PBE0-D3(BJ)": 87.5, "r²SCAN-D4": 74.3, "LC-ωPBE-D3(BJ)": 123.2, "ωB97M-V in C-PCM": 81.4}, {"member": "peracetic acid with HF, as an oxidant", "note": "Oxidation in several steps. Its zero leaves out the coming together of C₂H₄O₃ and HF from a dilute bath, whose free energy is +7 kJ/mol by ωB97M-V at 1 mol/L, from three waters round each.", "ωB97M-V": 86.4, "PBE0-D3(BJ)": 86.3, "r²SCAN-D4": 82.4, "LC-ωPBE-D3(BJ)": 105.7, "ωB97M-V in C-PCM": 97.5}, {"member": "H₂SO₅, as an oxidant", "note": "Oxidation in several steps. Its zero leaves out the coming together of HSO₅⁻ and H₃O⁺ from a dilute bath, whose free energy is +20 kJ/mol by ωB97M-V at 1 mol/L, from three waters round each.", "ωB97M-V": 82.9, "PBE0-D3(BJ)": 77.0, "r²SCAN-D4": 66.8, "LC-ωPBE-D3(BJ)": 99.3, "ωB97M-V in C-PCM": 82.5}, {"member": "ClO⁻, as an oxidant", "note": "Oxidation in several steps.", "ωB97M-V": 45.5, "LC-ωPBE-D3(BJ)": 52.6, "CCSD(T)": 51.9, "ωB97M-V in C-PCM": 39.0}]}, {"quantity": "the path's highest free energy above the separate reactants at 25 °C, in kJ/mol", "methods_and_checks": ["Each cluster is a free molecule, whose name gives the bond that breaks after a dash, or as atoms 1 and 2 of its SMILES, and one step's rate isn't a film's etch rate. The functionals' values are def2-TZVPD single points by PySCF 2.15.1, in SMD water unless another continuum is named, on B3LYP-D4's structures, which a learned potential proposed, and with B3LYP-D4's vibrations. Any CCSD(T) is Psi4 1.11's DLPNO, with MP2's correction to the basis limit and ωB97M-V's solvation. The separate reactants are the cluster alone, and the etchant with its waters, each at 1 mol/L but for water, which is pure. Every method's barrier is along the path whose top is the lowest found by ωB97M-V, though it may start from a minimum beside that path, and every method's highest free energy is on that same path, which needn't be the lowest by the other methods. These calculations missed their check against measurements. ωB97M-V's barriers are 13 kJ/mol (17%) off on average for molecules in water, and order 49 of 53 clearly different pairs rightly, but its differences are about as far off as the measured ones are large. Against films' etch rates it's 27 kJ/mol (30%) off for Si, Ge and their compounds, and 44 (54%) too low for metals' oxides. It orders only 24 of 35 clear pairs of films rightly, and wrongly makes nitride faster than silica in dilute HF, and Ge slower than Si in H₂O₂.", {"for": ["OH⁻", "H₃O⁺ (hydrolysis)", "water, helped by H₃PO₄", "water, helped by NH₃", "OH⁻ with N(CH₃)₄⁺"], "about": "Water's own path also runs in such a bath, so a barrier above water's doesn't mean that this etchant slows the step."}, {"for": ["H₃O⁺ (hydrolysis)"], "about": "H₃O⁺ has to stay beside the bond, and one of its own few waters attacks, so its barrier is probably higher than in a bath. "}, {"for": ["HF with H₃O⁺", "F⁻ with NH₄⁺", "HF₂⁻ with NH₄⁺", "OH⁻ with N(CH₃)₄⁺", "H₂O₂ with HF, as an oxidant", "H₂O₂ with F⁻, as an oxidant", "H₂O₂ with NH₃, as an oxidant", "H₂O₂ with HCl, as an oxidant", "peracetic acid with HF, as an oxidant", "H₂SO₅, as an oxidant"], "about": "The etchant's parts start together, and the cost of bringing them together from a dilute bath is left out."}, {"for": ["H₂O₂, as an oxidant", "HO₂⁻, as an oxidant", "peracetic acid, as an oxidant", "H₂O₂ with HF, as an oxidant", "H₂O₂ with F⁻, as an oxidant", "H₂O₂ with NH₃, as an oxidant", "H₂O₂ with HCl, as an oxidant", "peracetic acid with HF, as an oxidant", "H₂SO₅, as an oxidant"], "about": "In our oxidations by peroxides, ωB97M-V is on average 14 kJ/mol (about 12% of the barrier) above CCSD(T) at 100 highest saddles whose O–O is over 1.7 Å, by up to 49, but on average level with it at 292 shorter ones. So a barrier with a long O–O is probably too high, and its choice between two mechanisms with unlike O–O lengths is unreliable."}, {"for": ["H₂O₂, as an oxidant", "HO₂⁻, as an oxidant", "peracetic acid, as an oxidant", "H₂O₂ with HF, as an oxidant", "H₂O₂ with F⁻, as an oxidant", "H₂O₂ with NH₃, as an oxidant", "H₂O₂ with HCl, as an oxidant", "peracetic acid with HF, as an oxidant", "H₂SO₅, as an oxidant", "ClO⁻, as an oxidant"], "about": "The products' complex is the lowest oxidised form that was found, which may lie further steps beyond the last saddle."}, {"for": ["ClO⁻, as an oxidant"], "about": "The search sought only the transfer of the oxidant's O, and not of its Cl, which may be much faster."}], "members": [{"member": "water", "ωB97M-V": 168.4, "PBE0-D3(BJ)": 162.2, "r²SCAN-D4": 160.2, "LC-ωPBE-D3(BJ)": 179.2, "CCSD(T)": 182.3, "ωB97M-V in C-PCM": 177.4}, {"member": "OH⁻", "ωB97M-V": 87.6, "PBE0-D3(BJ)": 90.6, "r²SCAN-D4": 90.8, "LC-ωPBE-D3(BJ)": 105.4, "CCSD(T)": 96.3, "ωB97M-V in C-PCM": 79.7}, {"member": "H₃O⁺ (hydrolysis)", "ωB97M-V": 200.6, "PBE0-D3(BJ)": 191.3, "r²SCAN-D4": 181.0, "LC-ωPBE-D3(BJ)": 209.5, "CCSD(T)": 216.5, "ωB97M-V in C-PCM": 213.0}, {"member": "HF", "ωB97M-V": 150.3, "PBE0-D3(BJ)": 146.4, "r²SCAN-D4": 141.4, "LC-ωPBE-D3(BJ)": 158.4, "CCSD(T)": 168.3, "ωB97M-V in C-PCM": 159.6}, {"member": "F⁻", "ωB97M-V": 136.4, "PBE0-D3(BJ)": 136.5, "r²SCAN-D4": 133.5, "LC-ωPBE-D3(BJ)": 155.1, "CCSD(T)": 157.5, "ωB97M-V in C-PCM": 126.5}, {"member": "HF₂⁻", "ωB97M-V": 154.6, "PBE0-D3(BJ)": 149.6, "r²SCAN-D4": 144.4, "LC-ωPBE-D3(BJ)": 170.9, "CCSD(T)": 172.7, "ωB97M-V in C-PCM": 148.8}, {"member": "HF with H₃O⁺", "ωB97M-V": 170.1, "PBE0-D3(BJ)": 165.8, "r²SCAN-D4": 159.8, "LC-ωPBE-D3(BJ)": 181.1}, {"member": "F⁻ with NH₄⁺", "ωB97M-V": 146.9, "PBE0-D3(BJ)": 144.4, "r²SCAN-D4": 146.6, "LC-ωPBE-D3(BJ)": 165.6, "ωB97M-V in C-PCM": 141.9}, {"member": "HF₂⁻ with NH₄⁺", "ωB97M-V": 150.4, "PBE0-D3(BJ)": 147.6, "r²SCAN-D4": 142.8, "LC-ωPBE-D3(BJ)": 162.8, "ωB97M-V in C-PCM": 153.3}, {"member": "water, helped by H₃PO₄", "ωB97M-V": 171.8, "PBE0-D3(BJ)": 161.9, "r²SCAN-D4": 160.0, "LC-ωPBE-D3(BJ)": 178.6, "ωB97M-V in C-PCM": 188.3}, {"member": "water, helped by NH₃", "ωB97M-V": 125.4, "PBE0-D3(BJ)": 122.4, "r²SCAN-D4": 123.0, "LC-ωPBE-D3(BJ)": 137.3, "ωB97M-V in C-PCM": 127.2}, {"member": "OH⁻ with N(CH₃)₄⁺", "ωB97M-V": 82.8, "PBE0-D3(BJ)": 85.8, "r²SCAN-D4": 90.5, "LC-ωPBE-D3(BJ)": 98.7, "ωB97M-V in C-PCM": 75.4}, {"member": "NH₂O⁻", "ωB97M-V": 89.2, "PBE0-D3(BJ)": 91.8, "r²SCAN-D4": 91.8, "LC-ωPBE-D3(BJ)": 105.5, "ωB97M-V in C-PCM": 82.5}, {"member": "H₂O₂, as an oxidant", "ωB97M-V": 95.7, "PBE0-D3(BJ)": 88.1, "r²SCAN-D4": 64.9, "LC-ωPBE-D3(BJ)": 125.0, "ωB97M-V in C-PCM": 89.0}, {"member": "HO₂⁻, as an oxidant", "ωB97M-V": 47.0, "PBE0-D3(BJ)": 41.6, "r²SCAN-D4": 32.2, "LC-ωPBE-D3(BJ)": 74.4, "CCSD(T)": 50.6, "ωB97M-V in C-PCM": 35.3}, {"member": "peracetic acid, as an oxidant", "ωB97M-V": 79.5, "PBE0-D3(BJ)": 73.5, "r²SCAN-D4": 66.9, "LC-ωPBE-D3(BJ)": 101.7, "ωB97M-V in C-PCM": 81.4}, {"member": "H₂O₂ with HF, as an oxidant", "ωB97M-V": 78.7, "PBE0-D3(BJ)": 79.7, "r²SCAN-D4": 71.4, "LC-ωPBE-D3(BJ)": 119.1, "ωB97M-V in C-PCM": 85.8}, {"member": "H₂O₂ with F⁻, as an oxidant", "ωB97M-V": 98.6, "PBE0-D3(BJ)": 85.4, "r²SCAN-D4": 69.9, "LC-ωPBE-D3(BJ)": 124.1, "ωB97M-V in C-PCM": 78.2}, {"member": "H₂O₂ with NH₃, as an oxidant", "ωB97M-V": 70.2, "PBE0-D3(BJ)": 62.5, "r²SCAN-D4": 44.7, "LC-ωPBE-D3(BJ)": 100.9, "ωB97M-V in C-PCM": 64.5}, {"member": "H₂O₂ with HCl, as an oxidant", "ωB97M-V": 87.2, "PBE0-D3(BJ)": 87.5, "r²SCAN-D4": 74.3, "LC-ωPBE-D3(BJ)": 123.2, "ωB97M-V in C-PCM": 81.4}, {"member": "peracetic acid with HF, as an oxidant", "ωB97M-V": 86.4, "PBE0-D3(BJ)": 86.3, "r²SCAN-D4": 82.4, "LC-ωPBE-D3(BJ)": 105.7, "ωB97M-V in C-PCM": 97.5}, {"member": "H₂SO₅, as an oxidant", "ωB97M-V": 82.9, "PBE0-D3(BJ)": 77.0, "r²SCAN-D4": 66.8, "LC-ωPBE-D3(BJ)": 99.3, "ωB97M-V in C-PCM": 82.5}, {"member": "ClO⁻, as an oxidant", "ωB97M-V": 45.5, "LC-ωPBE-D3(BJ)": 52.6, "CCSD(T)": 51.9, "ωB97M-V in C-PCM": 39.0}]}, {"quantity": "the free energy of the whole reaction with the neutral reagent, between separate molecules with no explicit water at 25 °C, in kJ/mol", "methods_and_checks": ["Each cluster is a free molecule, whose name gives the bond that breaks after a dash, or as atoms 1 and 2 of its SMILES, and one step's rate isn't a film's etch rate. The functionals' values are def2-TZVPD single points by PySCF 2.15.1, in SMD water unless another continuum is named, on B3LYP-D4's structures, which a learned potential proposed, and with B3LYP-D4's vibrations. Any CCSD(T) is Psi4 1.11's DLPNO, with MP2's correction to the basis limit and ωB97M-V's solvation. The separate reactants are the cluster alone, and the etchant with its waters, each at 1 mol/L but for water, which is pure.", "Against eight measured equilibria, ωB97M-V's net reactions are 28 kJ/mol (109%) too favourable for the four in which HF replaces a borate's OH, and 6 (47%) off on average for the rest.", {"for": ["HF"], "about": "Against the NBS tables (Wagman et al., J. Phys. Chem. Ref. Data 11, Suppl. 2, 1982), ωB97M-V in SMD hydrates a lone HF 14 kJ/mol (43%) too weakly, and a water 4 kJ/mol (16%) too strongly, which by itself makes the side with HF too high."}], "members": [{"member": "water", "ωB97M-V": -36.8, "PBE0-D3(BJ)": -22.3, "r²SCAN-D4": -33.7, "LC-ωPBE-D3(BJ)": -29.0, "CCSD(T)": -31.3, "ωB97M-V in C-PCM": -36.5}, {"member": "HF", "ωB97M-V": -67.6, "PBE0-D3(BJ)": -51.2, "r²SCAN-D4": -65.3, "LC-ωPBE-D3(BJ)": -59.5, "CCSD(T)": -58.4, "ωB97M-V in C-PCM": -63.5}, {"member": "H₂O₂, as an oxidant", "ωB97M-V": -450.9, "PBE0-D3(BJ)": -429.9, "r²SCAN-D4": -442.4, "LC-ωPBE-D3(BJ)": -444.5, "CCSD(T)": -459.1, "ωB97M-V in C-PCM": -449.1}, {"member": "peracetic acid, as an oxidant", "ωB97M-V": -454.2, "PBE0-D3(BJ)": -430.9, "r²SCAN-D4": -436.2, "LC-ωPBE-D3(BJ)": -448.9, "CCSD(T)": -459.7, "ωB97M-V in C-PCM": -450.5}, {"member": "H₂SO₅, as an oxidant", "ωB97M-V": -473.0, "PBE0-D3(BJ)": -452.0, "r²SCAN-D4": -456.9, "LC-ωPBE-D3(BJ)": -470.2, "CCSD(T)": -478.9, "ωB97M-V in C-PCM": -470.3}], "agreement": {"margin": 4.0, "all methods": {"on_each_member's_sign": {"agree": 5, "disagree": 0}, "on_each_pair's_order": {"agree": 9, "disagree": 1}}, "PBE0-D3(BJ) against ωB97M-V": {"on_each_member's_sign": {"agree": 5, "disagree": 0}, "on_each_pair's_order": {"agree": 9, "disagree": 0, "too_close_to_tell": 1}, "mean_difference": 19.2, "mean_absolute_difference_as_percent_of_the_mean_size": 6.5, "mean_absolute_difference_in_changes_between_members_as_percent_of_their_mean_size": 1.8}, "r²SCAN-D4 against ωB97M-V": {"on_each_member's_sign": {"agree": 5, "disagree": 0}, "on_each_pair's_order": {"agree": 9, "disagree": 0, "too_close_to_tell": 1}, "mean_difference": 9.6, "mean_absolute_difference_as_percent_of_the_mean_size": 3.2, "mean_absolute_difference_in_changes_between_members_as_percent_of_their_mean_size": 3.5}, "LC-ωPBE-D3(BJ) against ωB97M-V": {"on_each_member's_sign": {"agree": 5, "disagree": 0}, "on_each_pair's_order": {"agree": 9, "disagree": 0, "too_close_to_tell": 1}, "mean_difference": 6.08, "mean_absolute_difference_as_percent_of_the_mean_size": 2.1, "mean_absolute_difference_in_changes_between_members_as_percent_of_their_mean_size": 1.0}, "CCSD(T) against ωB97M-V": {"on_each_member's_sign": {"agree": 5, "disagree": 0}, "on_each_pair's_order": {"agree": 9, "disagree": 0, "too_close_to_tell": 1}, "mean_difference": -0.98, "mean_absolute_difference_as_percent_of_the_mean_size": 2.3, "mean_absolute_difference_in_changes_between_members_as_percent_of_their_mean_size": 3.7}, "ωB97M-V in C-PCM against ωB97M-V": {"on_each_member's_sign": {"agree": 5, "disagree": 0}, "on_each_pair's_order": {"agree": 9, "disagree": 0, "too_close_to_tell": 1}, "mean_difference": 2.52, "mean_absolute_difference_as_percent_of_the_mean_size": 0.8, "mean_absolute_difference_in_changes_between_members_as_percent_of_their_mean_size": 0.8}}}]}